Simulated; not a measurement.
{"film": "IrSi", "face": "IrSi(011)", "precursor": "Ir(acac)3", "co_reactants": ["SiCl4", "H2"], "abbreviations": {"Hacac": "acetylacetone (enol), C5H8O2", "acac": "acetylacetonate, C5H7O2"}, "about": "A calculated cycle of thermal atomic layer deposition (ALD), in growth on one face of the film itself, so it says nothing of nucleation on another material. Its values are calculated, and use a measurement only where they say so. The precursor and the process may never have been tried, and volatility wasn't calculated. * marks an adsorbed species, (g) a gas and (s) a solid. Formulas show which atoms are joined, and no multiple bonds.", "caveat": "In rev-vdW-DF2's tests of this slab with Cl, CO and an adatom, a finer k-mesh than the energies' moved an energy of adsorption by up to 0.03 eV (1.6%), and more held layers by 0.07 eV (4.1%), where the percentages are of those energies' mean size.", "series": ["Thermal ALD on IrSi(011) with SiCl4 and then H2, in which the metal's precursor changes", "Thermal ALD on IrSi(011) from Ir(acac)3, in which the co-reactant changes", "Thermal ALD from Ir(acac)3 and SiCl4 and then H2, in which the film or its face changes"], "conditions": "Ir(acac)3 at 10 Pa for 2 s, then SiCl4 at 100 Pa for 10 s, then H2 at 100 Pa for 10 s, each followed by 5 s in vacuum.", "method": {"slab": "The slab was cut from the crystal at rev-vdW-DF2's lattice (a = 5.556, b = 3.295, c = 6.265 Å), and is 7.4 Å thick, with its lowest 50% of atoms held and Si outermost. In rev-vdW-DF2 it had the lowest surface energy, by only 1 to 3%, of 38 endings of 9 low-index faces that aren't polar, each in its smallest cell, at chemical potentials midway between those of the film's equilibria with its two neighbouring solids.", "dft": "Plane-wave PAW DFT in our DFT code. Each adsorbed fragment and each step was calculated alone on a slab about 11 to 14 Å wide. Learned potentials proposed poses and paths, and rev-vdW-DF2 gave the structures and the adsorbates' harmonic vibrations. r²SCAN+rVV10, optB88-vdW and RPBE are single points on those. optB88-vdW is close kin to rev-vdW-DF2, so their agreement shows little. RPBE has no dispersion, and can leave a molecule unbound on those structures, which acts as a false barrier to its landing, so its kinetics means little for bulky precursors.", "network": "The steps were listed by rule: the loss of each ligand, the scissions of small fragments, chosen transfers of H and of ligands, and the ways to volatile products. A step outside that list may be faster. A metal complex or silane that any of our cycles doses is taken only in the pose in which it lands, even where a step makes it on the face. Some have a form that is lower by 0.2 to about 2 eV, so such a step can be far too slow. A larger ligand breaks down only by the one or two routes that a rough search with the learned potential PET-MAD found easiest, and takes H in one order. That choice matters: for one Ru precursor, adding other cycles' carbon fragments cut the growth 7 to 600 times, and the precursor's own deposition thousands of times.", "rates": "Harmonic transition-state theory, on the adsorbates' own modes less a saddle's lowest, with those under 50 cm⁻¹ raised to that, and ideal gases with their full entropy. There's no tunnelling, and equivalent paths count once. Diffusion and a molecule's landing in its adsorbed state are assumed to have no barrier. An atom joins or leaves a solid, with no barrier, as a bare adatom. On a flat face a lone one usually lies well above the solid, so the last ligand may leave more easily at a real step or island. A metal atom can also do so with one of the face's O, as at a kink, and in a further run with one halogen. Either can give etching, which may or may not be real. Where DFT's layers of a compound film's own elements, or of Al or Zn, gather into islands, atoms also pass straight between those and the solids, which can speed etching as well as growth, though a step's values are a lone adatom's. Other atoms first have to leave theirs.", "simulation": "Our own mean-field rate equations, with 15 sites a nm² and nothing fitted to measurements, ran from the clean face for up to 100 cycles. Residues can go on building up for thousands, so even a growth that isn't marked as still changing may later fall, or stop. By-products never return, one with a metal, Si or B but no C or H leaves no faster than its vapour pressure in that functional allows (where it isn't also a reactant, and the calculated solids and 100 Pa of O2 can make it up; RPBE's is often many powers of ten above the others', and can give false etching), and the face keeps its structure. In a cycle, residues stay on top and block the face, and a solid that their chemical potentials favour is only noted. The precursor was also run by itself, on the steps that all its cycles on this face share, and once more with its metal's carbides, nitrides, oxides and phosphides free to grow and one atomic layer of the film within reach. Any carbon of its own can also become graphite, with no barrier, in a third such run, and in no other. In those three its own O, and its N except on a nitride, are crowded as its other fragments are. No other solid has a surface of its own, so the model can miss the growth of an oxide that ends a real window. The cycles ended sooner only where they repeated exactly, or were very slow to integrate. Any others are marked as still changing if their deposit varied by over 5% plus 0.005 atoms a nm² in the last 30, unless they swing. A swing's mean can depend on the time steps. The metal and each calculated compound of the film's two elements can grow, with no barrier to nucleation or to mixing, though a bare metal atom reaches a compound only through its pure solid, and one atomic layer of the earlier film can react in each cycle, or in the whole of a reactant's run by itself. Many windows rest on that depth. Si or B that nothing takes up stays adsorbed, so its dose limits itself by assumption. Bare foreign adatoms that are under 1e-20 a site name no solid, unless the face also holds islands of them, or bare carbon chains. A gas whose solids weren't calculated is assumed to have another halide's vapour pressure: IrCl3 takes IrI3's. In rev-vdW-DF2 at 300 °C, 37 pairs of one metal's like chlorides, bromides and iodides, of which at least one was under 100 Pa, differed by a mean 0.8 powers of ten (6% of the free energy of vaporisation), and Mo's and Rh's fluorides by up to 4.", "crowding": "A fragment's binding weakens as in DFT's layers of it, or of one with the same two or more atoms other than H, and steeply beyond the densest, which a small cell can make too sharp for a large ligand. Any other, and NH3, is raised by the layer's spreading pressure times its van der Waals footprint, and if it's volatile by at most its binding. Any attraction in DFT's layers is left out, unless single atoms gather into islands. A gas with a calculated vapour pressure counts as volatile above 1e-4 Pa, a sharp switch that can itself start or stop the growth. Only this cycle's own layers lend their curves, so another cycle on this face may crowd the same fragment differently. A molecule that may lie on top of the layer takes almost no room, so one that evaporates slowly can pile up past a layer. A metal complex's saddle is raised as its reactants are, and any other by the mean of its two sides. There are no hydrogen bonds between unlike species, so NH3 and H2O are hindered too much. In 5678 of our rev-vdW-DF2 calculations of a fragment or a saddle in a layer of another, made after this rule was chosen, the mean rise was 0.52 eV, and 0.80 eV by this rule, whose mean error was 0.50 eV (77% of the rises' mean size). 40% of those layers were of O, CO, Cl or F, and 75% on pure metals. A full layer can jam, since a step's products need their whole size in it, which can give a false lack of growth. Growth can be very sensitive to those sizes: making one residue 7% smaller cut one cycle's a hundredfold, and giving fragments that differ only in H their own sizes, in place of one, moved some onsets by over 200 K, in several functionals alike. The model also assumes that H crowds only H, that bare metal atoms crowd only each other, that a co-reactant's own O, N, halogen, Si, B, Al or Zn species crowd only each other (but for O beside a halide or oxide precursor), and that all the rest crowd each other. In DFT's layers those groups do crowd each other. The assumption stands in for a real layer's defects and for reactions on top of it, so the groups' amounts can add up to more than a real face holds. One further run has a single group. Where a layer was calculated in two cells, and its lone fragment binds more strongly in the wider one than in the narrower, that gain is left out, as is any smaller repulsion."}, "checks_against_measurements": ["This model missed our pass mark against published processes (70% of each outcome right, and temperatures within 50 K, better than guessing their median and 75% in order). So did an earlier version, whose cases guided its changes. It ran at its own doses, on flat faces, and is fitted to no case, but wasn't built blind to any. Growth counted, self-limited or not, at any temperature that the paper tried, unless one foreign solid stayed favoured. The figures are rev-vdW-DF2's. Its new cases are too few for a pass. Of 6 processes that grew the metal, it grew it in 3, but all of those are just old cases with one more dose. In 6 that grew an oxide or a nitride, it grew no metal, but nothing else either. For 7 precursors, its temperatures of decomposition were a mean 219 K from the published ones (42% of the absolute temperature; +162 K with its sign), or 120 K (23%; +40 K) if their carbon can become graphite, against 85 K for guessing their median. Many of the published ones are only upper bounds, and one is disputed. On the old cases, which are no test of the changes, it grew the metal in 19 of the 24 that did (RPBE in 4, and rev-vdW-DF2 in 2 if every adsorbate crowds every other), and wrongly in 3 of the 11 that didn't. It was off by 78 K (16%; +58 K) in 18 lowest reported temperatures of growth, against 47 K for guessing, and by 267 K (50%; +255 K) in 8 of decomposition, or 126 K (24%; +37 K) with graphite, against 86 K. Temperatures outside 50 to 650 °C count as those ends, and without graphite 9 of the 15 precursors didn't decompose below 650 °C. Most of the processes that grew the metal burn the ligands of Ru, Rh or Ir, and none confirms the model's growth from a chloride, or of a silicide or an aluminide.", "Against the tabulated enthalpies of 26 whole reactions of 12 precursors (halides, carbonyls and RuO₄), for each molecule of precursor, the mean absolute error was 1.57 eV (47% of the mean size) in rev-vdW-DF2, 1.59 (47%) in r²SCAN+rVV10, 1.94 (57%) in optB88-vdW and 1.76 (52%) in RPBE. Every one was too far uphill in every method, so the methods' spread doesn't show this error. VASP repeated three of them in all but RPBE, and was a further 0.05 to 0.36 eV uphill (2% to 13% of the error). In rev-vdW-DF2, 93 differences between them of over 0.3 eV (5.1 on average) were 15% off, and 95% had the right sign. So rev-vdW-DF2 missed our pass mark (0.5 eV and 15%). For 3 that burn two precursors' ligands, the mean absolute error was 5.53 eV (8.9% of the mean size) in rev-vdW-DF2, 4.46 (7.1%) in r²SCAN+rVV10, 5.67 (9.1%) in optB88-vdW and 4.88 (7.8%) in RPBE. So rev-vdW-DF2 missed our pass mark (the same).", "Against 15 barriers of small molecules on Ru, Rh, Ir and NiAl, derived from measurements (three are those of functionals that match molecular beams, one of them RPBE), the mean absolute error was 0.41 eV (46% of the mean size) in rev-vdW-DF2, 0.50 (55%) in r²SCAN+rVV10, 0.35 (39%) in optB88-vdW and 0.16 (18%) in RPBE. On average rev-vdW-DF2 put the 7 from the gas 0.56 eV (77%) too low, the 5 splittings on the surface 0.29 eV (31%) too low and the 3 recombinations 0.28 eV (22%) too high. In rev-vdW-DF2, 29 differences between them of over 0.2 eV (0.87 on average) were 58% off, and 86% had the right sign. So rev-vdW-DF2 missed our pass mark (0.2 eV and 25%, with differences under 50% off and 85% right in sign). RPBE met it. Trends between faces are barely tested. No measured case had a halogen, a precursor or a large ligand, or was on Mo or a silicide.", "Against 9 binding energies of H, O and small molecules on Ru, Rh and Ir, derived from measurements, the mean absolute error was 0.33 eV (29% of the mean size) in rev-vdW-DF2, 0.49 (43%) in r²SCAN+rVV10, 0.33 (29%) in optB88-vdW and 0.29 (25%) in RPBE. In rev-vdW-DF2, all of them were too strong. RPBE's error is mostly that of NH₃ and two alkanes, which it binds too weakly or not at all. In rev-vdW-DF2, 7 differences between them of over 0.2 eV (0.61 on average) were 25% off, and 100% had the right sign. So rev-vdW-DF2 missed our pass mark (0.2 eV and 25%, with differences under 50% off and 85% right in sign). Trends between faces are barely tested. No measured case had a halogen, a precursor or a large ligand, or was on Mo or a compound."], "this_network": {"fragments": 80, "steps": {"with a saddle": 106, "with no saddle on their lowest proposed path": 7, "with an estimated top": 5, "dropped, since a fragment of theirs falls apart by itself": 1}, "layers": 17}, "how_steps_are_given": "Each functional's list is the reaction energy and the barrier (electronic, in eV), and log10 of the rate constant per second at 200, 300 and 400 °C. All are for the bare face, and count from reactants that lie apart, so crowding changes them. A rate is the constant times each reactant's coverage, and a landing's is for one site at its dose's pressure. The bonds and the prefactor are rev-vdW-DF2's, and the prefactor goes with the electronic barrier at 300 °C. The lists of fastest steps rank only scissions, chosen transfers and desorption, and not additions or most other reverse steps, which may be faster.", "cycle": {"simulation": "rev-vdW-DF2's at 225 °C", "outcome": "unlimited growth, off the film's composition, with solid C favoured", "its last cycle's balance for each Ir atom, to two figures, without traces but with side reactions, which an endless supply of gas can make huge": "Ir(acac)3(g) + 0.088 SiCl4(g) + 4.1 H2(g) → 0.086 Ir3Si(s) + 0.74 Ir(s) + 2.5 CH3CHCH2(g) + 0.38 CH3CHO(g) + 2.4 CH2CO(g) + 0.77 C2H4(g) + 0.47 CO2(g) + 0.35 HCl(g) + 2.3 H2O(g)", "route": "One closed route along that cycle's net flows, for one unit of Ir. Others run beside it, so its net reaction needn't be the balance. On balance this route takes up no SiCl4.", "net": {"reaction": "Ir(acac)3(g) + 9/2 H2(g) → Ir(s) + 3 CH3CHCH2(g) + 3 CH2CO(g) + 3 H2O(g)", "electronic energy, and free energy at 200, 300 and 400 °C with each gas at 1 bar, in eV": {"rev-vdW-DF2": [2.8, -0.78, -1.57, -2.34], "r²SCAN+rVV10": [3.05, -0.53, -1.32, -2.09], "optB88-vdW": [3.06, -0.52, -1.31, -2.07], "RPBE": [0.75, -2.83, -3.62, -4.39]}, "agreement": "The functionals agree on the sign at 300 °C, where they differ by up to 2.31 eV, or 118% of its mean size.", "by_other_methods": {"about": "Enthalpy at 298 K, partly from measurement. The gases and the solid's free atoms are in each method, in Gaussians, with rev-vdW-DF2's vibrations. The atoms condense by their elements' measured enthalpies of sublimation (CRC Handbook, 2000), and a compound forms from its elements in rev-vdW-DF2. It has no spin–orbit coupling, whose lowering of a heavy atom would put deposition further downhill. No rate or simulation uses it. Against the tabulated enthalpies of 12 reductions of gaseous halides and oxides by H₂, the mean absolute error was 0.46 eV (20% of the mean size) in ωB97M-V, 0.55 (23%) in ωB97M(2) and 0.35 (15%) in CCSD(T). So ωB97M-V missed our pass mark (0.5 eV and 15%). On the 26 reactions by which the slabs' methods were checked, the mean absolute error was 0.72 eV (21% of the mean size) in ωB97M-V, 0.85 (25%) in ωB97M(2) and 0.32 (9.4%) in CCSD(T). On the 3 that burn ligands, the mean absolute error was 1.68 eV (2.7% of the mean size) in ωB97M-V, 1.68 (2.7%) in ωB97M(2) and 0.32 (2.1%) in CCSD(T) (on the 1 that gave a value). No scored case had Rh or Ir.", "enthalpy_at_25_°C_eV": {"ωB97M-V": 2.46, "ωB97M(2)": 3.21}}}, "doses": [{"dose": "Ir(acac)3", "sum": "Ir(acac)3(g) + 6 H* → Ir(s) + 3 CH3CHCH2(g) + 3 CH2CO(g) + 3 OH*", "steps": [{"step": "Ir(acac)3(g) → Ir(acac)3*", "rev-vdW-DF2": [-1.97, 0.0, 3.6, 3.5, 3.5], "r²SCAN+rVV10": [-2.53, 0.0, 3.6, 3.5, 3.5], "optB88-vdW": [-2.11, 0.0, 3.6, 3.5, 3.5], "RPBE": [0.66, 0.66, -12.2, -10.8, -9.9]}, {"step": "Ir(acac)3* → Ir(acac)2* + acac*", "note": "Its top is the highest of several saddles.", "rev-vdW-DF2": [-3.34, 1.18, 0.9, 3.0, 4.5], "r²SCAN+rVV10": [-3.69, 1.1, 1.6, 3.6, 5.0], "optB88-vdW": [-3.14, 1.26, 0.0, 2.2, 3.9], "RPBE": [-2.54, 1.48, -2.3, 0.3, 2.2], "bonds_at_the_saddle": "Ir–O 2.07 Å", "log10_prefactor": 13.3}, {"step": "Ir(acac)2* → Ir(acac)* + acac*", "rev-vdW-DF2": [-0.49, 0.51, 7.5, 8.5, 9.1], "r²SCAN+rVV10": [-0.57, 0.65, 6.0, 7.2, 8.1], "optB88-vdW": [-0.28, 0.46, 8.1, 8.9, 9.5], "RPBE": [-0.07, 0.36, 9.1, 9.8, 10.3], "bonds_at_the_saddle": "Ir–O 3.24 Å", "log10_prefactor": 12.9}, {"step": "Ir(acac)* → Ir(CH3C(O)CHC(CH2)O)* + H*", "rev-vdW-DF2": [-0.06, 0.68, 6.3, 7.2, 8.0], "r²SCAN+rVV10": [-0.29, 0.72, 5.8, 6.9, 7.7], "optB88-vdW": [0.12, 0.72, 5.8, 6.8, 7.6], "RPBE": [0.12, 0.89, 4.0, 5.4, 6.4], "bonds_at_the_saddle": "C–H 1.66 Å", "log10_prefactor": 13.2}, {"step": "Ir(CH3C(O)CHC(CH2)O)* → Ir* + CH3C(O)CHC(CH2)O*", "note": "Its top is the highest of several saddles.", "rev-vdW-DF2": [-0.16, 1.05, 1.8, 3.8, 5.1], "r²SCAN+rVV10": [-0.19, 1.36, -1.4, 1.1, 2.9], "optB88-vdW": [-0.05, 0.88, 3.7, 5.3, 6.5], "RPBE": [0.21, 0.85, 3.9, 5.5, 6.6], "bonds_at_the_saddle": "Ir–C 3.05 Å", "log10_prefactor": 13.0}, {"step": "acac* → CH3C(O)CHC(CH2)O* + H*", "times": "2", "rev-vdW-DF2": [-0.31, 0.46, 10.2, 10.8, 11.3], "r²SCAN+rVV10": [-0.55, 0.5, 9.7, 10.5, 11.0], "optB88-vdW": [-0.17, 0.34, 11.4, 11.9, 12.2], "RPBE": [-0.15, 0.2, 12.9, 13.1, 13.1], "bonds_at_the_saddle": "C–H 1.42 Å", "log10_prefactor": 14.9}, {"step": "CH3C(O)CHC(CH2)O* → CH3C(O)CHCCH2* + O*", "times": "3", "rev-vdW-DF2": [1.0, 1.42, -0.4, 2.2, 4.0], "r²SCAN+rVV10": [1.21, 1.6, -2.3, 0.6, 2.7], "optB88-vdW": [0.82, 1.22, 1.7, 4.0, 5.5], "RPBE": [0.71, 1.16, 2.4, 4.5, 6.0], "bonds_at_the_saddle": "C–O 2.47 Å", "log10_prefactor": 14.7}, {"step": "CH3C(O)CHCCH2* → CH2CCH* + CH3CO*", "times": "3", "rev-vdW-DF2": [0.27, 0.84, 3.7, 5.2, 6.2], "r²SCAN+rVV10": [-0.1, 0.66, 5.6, 6.7, 7.5], "optB88-vdW": [0.52, 1.0, 2.0, 3.8, 5.0], "RPBE": [0.41, 1.06, 1.3, 3.2, 4.6], "bonds_at_the_saddle": "C–C 2.19 Å", "log10_prefactor": 12.5}, {"step": "CH3CO* → CH2CO* + H*", "times": "3", "rev-vdW-DF2": [0.3, 1.09, 2.4, 4.2, 5.4], "r²SCAN+rVV10": [0.12, 1.05, 2.8, 4.5, 5.7], "optB88-vdW": [0.44, 1.22, 1.0, 3.0, 4.4], "RPBE": [0.43, 1.28, 0.4, 2.5, 4.0], "bonds_at_the_saddle": "C–H 1.65 Å", "log10_prefactor": 13.7}, {"step": "CH2CCH* + H* → CH3CCH*", "times": "3", "rev-vdW-DF2": [-0.43, 0.55, 7.6, 8.6, 9.2], "r²SCAN+rVV10": [-0.23, 0.81, 4.9, 6.3, 7.3], "optB88-vdW": [-0.62, 0.39, 9.3, 10.0, 10.4], "RPBE": [-0.68, 0.44, 8.8, 9.6, 10.1], "bonds_at_the_saddle": "C–H 1.65 Å", "log10_prefactor": 13.4}, {"step": "CH3CCH* + H* → CH3CHCH*", "times": "3", "rev-vdW-DF2": [-0.09, 0.85, 4.0, 5.6, 6.7], "r²SCAN+rVV10": [0.07, 0.96, 2.8, 4.6, 5.8], "optB88-vdW": [-0.19, 0.87, 3.8, 5.4, 6.5], "RPBE": [-0.23, 0.82, 4.3, 5.8, 6.9], "bonds_at_the_saddle": "C–H 1.62 Å", "log10_prefactor": 13.0}, {"step": "CH3CHCH* + H* → CH3CHCH2*", "times": "3", "rev-vdW-DF2": [-0.19, 0.55, 7.2, 8.2, 8.9], "r²SCAN+rVV10": [-0.04, 0.78, 4.8, 6.2, 7.2], "optB88-vdW": [-0.32, 0.48, 8.0, 8.8, 9.4], "RPBE": [-0.18, 0.59, 6.8, 7.8, 8.6], "bonds_at_the_saddle": "C–H 1.69 Å", "log10_prefactor": 13.0}, {"step": "CH3CHCH2* → CH3CHCH2(g)", "times": "3", "rev-vdW-DF2": [1.16, 1.16, 6.3, 8.3, 9.7], "r²SCAN+rVV10": [1.44, 1.44, 3.3, 5.9, 7.6], "optB88-vdW": [1.09, 1.09, 7.0, 8.9, 10.2], "RPBE": [0.24, 0.24, 13.0, 13.1, 13.1], "log10_prefactor": 18.5}, {"step": "CH2CO* → CH2CO(g)", "times": "3", "rev-vdW-DF2": [2.06, 2.06, -2.6, 1.0, 3.6], "r²SCAN+rVV10": [2.45, 2.45, -6.8, -2.4, 0.6], "optB88-vdW": [1.93, 1.93, -1.2, 2.2, 4.6], "RPBE": [1.24, 1.24, 6.2, 8.3, 9.8], "log10_prefactor": 19.2}, {"step": "H* + O* → OH*", "times": "3", "rev-vdW-DF2": [-1.06, 0.36, 9.6, 10.2, 10.6], "r²SCAN+rVV10": [-1.05, 0.49, 8.3, 9.1, 9.7], "optB88-vdW": [-1.09, 0.38, 9.5, 10.1, 10.5], "RPBE": [-1.2, 0.29, 10.4, 10.9, 11.2], "bonds_at_the_saddle": "O–H 1.57 Å", "log10_prefactor": 13.4}, {"step": "Ir* → Ir(s)", "reaction_energy_eV": {"rev-vdW-DF2": -1.2, "r²SCAN+rVV10": -1.33, "optB88-vdW": -1.1, "RPBE": -1.08}}]}, {"dose": "H2", "sum": "9/2 H2(g) + 3 OH* → 3 H2O(g) + 6 H*", "steps": [{"step": "H2(g) → H2*", "times": "9/2", "rev-vdW-DF2": [-0.06, 0.0, 5.8, 5.7, 5.7], "r²SCAN+rVV10": [-0.07, 0.0, 5.8, 5.7, 5.7], "optB88-vdW": [-0.07, 0.0, 5.8, 5.7, 5.7], "RPBE": [0.02, 0.02, 5.8, 5.7, 5.7]}, {"step": "H2* → 2 H*", "times": "9/2", "rev-vdW-DF2": [-0.66, 0.42, 6.4, 7.2, 7.7], "r²SCAN+rVV10": [-0.99, 0.4, 6.6, 7.3, 7.8], "optB88-vdW": [-0.51, 0.43, 6.4, 7.1, 7.7], "RPBE": [-0.48, 0.53, 5.3, 6.2, 6.9], "bonds_at_the_saddle": "H–H 0.79 Å", "log10_prefactor": 10.9}, {"step": "OH* + H* → H2O*", "times": "3", "rev-vdW-DF2": [0.89, 1.1, 1.2, 3.2, 4.6], "r²SCAN+rVV10": [1.04, 1.25, -0.4, 1.9, 3.5], "optB88-vdW": [0.91, 1.16, 0.6, 2.6, 4.1], "RPBE": [0.87, 1.15, 0.7, 2.7, 4.2], "bonds_at_the_saddle": "O–H 1.22 Å", "log10_prefactor": 12.8}, {"step": "H2O* → H2O(g)", "times": "3", "rev-vdW-DF2": [0.73, 0.73, 8.5, 9.6, 10.4], "r²SCAN+rVV10": [0.92, 0.92, 6.5, 8.0, 9.0], "optB88-vdW": [0.68, 0.68, 9.0, 10.1, 10.8], "RPBE": [0.33, 0.33, 12.7, 13.1, 13.1], "log10_prefactor": 16.0}]}]}, "competing_reactions": {"fastest_steps_of_each_reactant_and_ligand": {"Ir(acac)3*": [{"step": "Ir(acac)3* → Ir(acac)3(g)", "rev-vdW-DF2": [1.97, 1.97, 0.7, 4.3, 6.8], "r²SCAN+rVV10": [2.53, 2.53, -5.3, -0.7, 2.6], "optB88-vdW": [2.11, 2.11, -0.8, 3.0, 5.7], "RPBE": [-0.66, 0.0, 13.0, 13.1, 13.1], "log10_prefactor": 21.6}, {"step": "Ir(acac)3* → Ir(acac)2* + acac*", "values": "as above"}, {"step": "Ir(acac)3* → Ir(CH3C(O)CHC(CH2)O)(acac)2* + H*", "rev-vdW-DF2": [-1.94, 1.17, 1.0, 2.9, 4.2], "r²SCAN+rVV10": [-2.24, 1.07, 2.1, 3.8, 5.0], "optB88-vdW": [-1.95, 1.31, -0.5, 1.6, 3.1], "RPBE": [-1.21, 1.58, -3.4, -0.7, 1.1], "bonds_at_the_saddle": "C–H 1.83 Å", "log10_prefactor": 13.2}], "SiCl4*": [{"step": "SiCl4* → SiCl4(g)", "rev-vdW-DF2": [0.44, 0.44, 11.6, 12.3, 12.7], "r²SCAN+rVV10": [0.52, 0.52, 10.7, 11.5, 12.0], "optB88-vdW": [0.55, 0.55, 10.5, 11.3, 11.8], "RPBE": [-0.28, 0.0, 13.0, 13.1, 13.1], "log10_prefactor": 16.1}, {"step": "SiCl4* → SiCl3* + Cl*", "rev-vdW-DF2": [-1.71, 0.79, 4.2, 5.7, 6.7], "r²SCAN+rVV10": [-1.91, 0.81, 3.9, 5.4, 6.5], "optB88-vdW": [-1.57, 0.88, 3.2, 4.8, 6.0], "RPBE": [-1.31, 1.1, 0.8, 2.9, 4.3], "bonds_at_the_saddle": "Si–Cl 2.16 Å", "log10_prefactor": 12.6}], "H2*": [{"step": "H2* → H2(g)", "rev-vdW-DF2": [0.06, 0.06, 11.8, 11.7, 11.6], "r²SCAN+rVV10": [0.07, 0.07, 11.6, 11.6, 11.5], "optB88-vdW": [0.07, 0.07, 11.7, 11.6, 11.6], "RPBE": [-0.02, 0.0, 12.6, 12.4, 12.2], "log10_prefactor": 12.2}, {"step": "H2* → 2 H*", "values": "as above"}], "acac*": [{"step": "acac* → CH3C(O)CHC(CH2)O* + H*", "values": "as above"}]}, "the_precursor_alone": {"about": "One dose and purge of the precursor on the clean face at 400 °C, in rev-vdW-DF2's simulation.", "gases_given_off_less_taken_up_per_nm2": {"CH2CO(g)": 180, "C2H4(g)": 160, "Ir(acac)3(g)": -60, "CO(g)": 59, "CO2(g)": 58, "H2(g)": 27, "CH3CHCH2(g)": 22}, "left_on_each_nm2": {"OH*": 0.7, "O*": 0.21}, "one_of_its_routes": "Ir(acac)3(g) → Ir(s) + 3/2 CH3CHCH2(g) + 3 CH2CO(g) + 3/2 C2H4(g) + 3/2 CO2(g)", "steps": [{"step": "Ir(acac)3(g) → Ir(acac)3*", "values": "as above"}, {"step": "Ir(acac)3* → Ir(acac)2* + acac*", "values": "as above"}, {"step": "Ir(acac)2* → Ir(acac)* + acac*", "values": "as above"}, {"step": "Ir(acac)* → Ir(CH3C(O)CHC(CH2)O)* + H*", "values": "as above"}, {"step": "Ir(CH3C(O)CHC(CH2)O)* → Ir* + CH3C(O)CHC(CH2)O*", "values": "as above"}, {"step": "acac* → CH3C(O)CHC(CH2)O* + H*", "times": "2", "values": "as above"}, {"step": "CH3C(O)CHC(CH2)O* → CH3C(O)CHCCH2* + O*", "times": "3", "values": "as above"}, {"step": "CH3C(O)CHCCH2* → CH2CCH* + CH3CO*", "times": "3", "values": "as above"}, {"step": "CH2CCH* → CHC* + CH2*", "times": "3/2", "rev-vdW-DF2": [0.44, 1.39, -0.7, 1.8, 3.5], "r²SCAN+rVV10": [0.36, 1.69, -3.9, -0.8, 1.3], "optB88-vdW": [0.43, 1.28, 0.4, 2.7, 4.3], "RPBE": [0.4, 1.31, 0.1, 2.5, 4.1], "bonds_at_the_saddle": "C–C 1.93 Å", "log10_prefactor": 14.0}, {"step": "CH3CO* → CH2CO* + H*", "times": "3", "values": "as above"}, {"step": "CH2CO* → CH2CO(g)", "times": "3", "values": "as above"}, {"step": "CH2* → CH* + H*", "times": "3/2", "rev-vdW-DF2": [0.76, 1.2, 1.6, 3.6, 5.0], "r²SCAN+rVV10": [0.79, 1.27, 0.8, 3.0, 4.5], "optB88-vdW": [0.79, 1.28, 0.7, 2.9, 4.5], "RPBE": [0.85, 1.28, 0.8, 2.9, 4.5], "bonds_at_the_saddle": "C–H 1.63 Å", "log10_prefactor": 14.2}, {"step": "CH* + O* → HCO*", "times": "3/2", "rev-vdW-DF2": [-1.03, 0.23, 10.5, 11.0, 11.3], "r²SCAN+rVV10": [-1.06, 0.4, 8.7, 9.5, 10.0], "optB88-vdW": [-0.99, 0.16, 11.3, 11.6, 11.8], "RPBE": [-1.14, 0.09, 12.1, 12.2, 12.4], "bonds_at_the_saddle": "C–O 2.22 Å", "log10_prefactor": 13.0}, {"step": "HCO* → CO* + H*", "times": "3/2", "rev-vdW-DF2": [-0.1, 0.98, 4.3, 6.0, 7.2], "r²SCAN+rVV10": [-0.1, 1.13, 2.8, 4.7, 6.1], "optB88-vdW": [-0.07, 0.97, 4.5, 6.1, 7.3], "RPBE": [-0.16, 0.89, 5.3, 6.8, 7.9], "bonds_at_the_saddle": "C–H 1.30 Å", "log10_prefactor": 14.6}, {"step": "CH2CCH* + H* → CH3CCH*", "times": "3/2", "values": "as above"}, {"step": "CH3CCH* + H* → CH3CHCH*", "times": "3/2", "values": "as above"}, {"step": "CH3CHCH* + H* → CH3CHCH2*", "times": "3/2", "values": "as above"}, {"step": "CH3CHCH2* → CH3CHCH2(g)", "times": "3/2", "values": "as above"}, {"step": "CHC* + H* → C2H2*", "times": "3/2", "rev-vdW-DF2": [-0.57, 0.7, 6.2, 7.4, 8.3], "r²SCAN+rVV10": [-0.43, 1.04, 2.6, 4.5, 5.8], "optB88-vdW": [-0.71, 0.57, 7.6, 8.6, 9.3], "RPBE": [-0.63, 0.61, 7.2, 8.3, 9.0], "bonds_at_the_saddle": "C–H 1.62 Å", "log10_prefactor": 13.6}, {"step": "C2H2* + H* → CH2CH*", "times": "3/2", "rev-vdW-DF2": [-0.19, 0.86, 4.1, 5.6, 6.7], "r²SCAN+rVV10": [-0.09, 0.92, 3.4, 5.1, 6.3], "optB88-vdW": [-0.23, 0.95, 3.1, 4.8, 6.0], "RPBE": [-0.33, 0.84, 4.2, 5.7, 6.8], "bonds_at_the_saddle": "C–H 1.60 Å", "log10_prefactor": 13.2}, {"step": "CH2CH* + H* → C2H4*", "times": "3/2", "rev-vdW-DF2": [-0.15, 0.56, 7.1, 8.2, 8.9], "r²SCAN+rVV10": [0.01, 0.8, 4.6, 6.1, 7.1], "optB88-vdW": [-0.28, 0.49, 7.9, 8.8, 9.4], "RPBE": [-0.21, 0.56, 7.1, 8.2, 8.9], "bonds_at_the_saddle": "C–H 1.67 Å", "log10_prefactor": 13.1}, {"step": "C2H4* → C2H4(g)", "times": "3/2", "rev-vdW-DF2": [1.16, 1.16, 5.3, 7.4, 8.8], "r²SCAN+rVV10": [1.43, 1.43, 2.4, 5.0, 6.7], "optB88-vdW": [1.08, 1.08, 6.2, 8.1, 9.4], "RPBE": [0.47, 0.47, 12.7, 13.1, 13.1], "log10_prefactor": 17.6}, {"step": "CO* + O* → CO2*", "times": "3/2", "rev-vdW-DF2": [-0.41, 0.23, 10.5, 10.9, 11.2], "r²SCAN+rVV10": [-0.5, 0.22, 10.5, 10.9, 11.3], "optB88-vdW": [-0.34, 0.21, 10.6, 11.1, 11.3], "RPBE": [-0.39, 0.19, 10.9, 11.3, 11.5], "bonds_at_the_saddle": "C–O 2.06 Å", "log10_prefactor": 12.9}, {"step": "CO2* → CO2(g)", "times": "3/2", "rev-vdW-DF2": [0.97, 0.97, 6.3, 8.0, 9.2], "r²SCAN+rVV10": [1.22, 1.22, 3.6, 5.8, 7.3], "optB88-vdW": [0.95, 0.95, 6.6, 8.2, 9.4], "RPBE": [0.3, 0.3, 13.0, 13.1, 13.1], "log10_prefactor": 16.6}, {"step": "Ir* → Ir(s)", "values": "as above"}]}, "by_thermodynamics": {"about": "Each reactant's most favourable overall reaction by itself or with the film, whatever its rate, among the calculated solids and this network's gases, by rev-vdW-DF2's free energy at 300 °C.", "Ir(acac)3": {"reaction": "5 IrSi(s) + Ir(acac)3(g) → 2 Ir3Si(s) + 3 SiO2(s) + 39/4 C(s) + 21/4 CH4(g)", "electronic energy, and free energy at 200, 300 and 400 °C with each gas at 1 bar, in eV": {"rev-vdW-DF2": [-15.49, -17.62, -17.99, -18.34], "r²SCAN+rVV10": [-16.54, -18.67, -19.04, -19.38], "optB88-vdW": [-16.14, -18.26, -18.63, -18.98], "RPBE": [-13.31, -15.44, -15.81, -16.16]}, "agreement": "The functionals agree on the sign at 300 °C, where they differ by up to 3.23 eV, or 18% of its mean size."}, "SiCl4": "none", "H2": "none"}, "decomposition_in_the_gas": {"method": "Single points in Gaussian bases in our DFT code, on PBE0-D3(BJ) structures, for the single steps that a search with the learned potential OrbMol-v2 found likeliest. Saddles have transition-state theory's rates, and bonds that break without one a ceiling, from rejoining at every collision. The rates are for 10 Pa of the vapour in 100 Pa of N2, and are forward ones alone, so less is lost where the products rejoin. Surfaces, chains and routes of several steps aren't counted, and can be far faster. Against 5 measured rates of silanes' and aluminium alkyls' eliminations at high pressure, the rates were off by a mean factor of 18.1 in ωB97M-V, 19.8 in PBE0-D3(BJ) and 86.0 in r²SCAN-D4. As free-energy barriers, in ωB97M-V, 8 differences between them of over 0.2 eV (0.68 on average) were 29% off, and 100% had the right sign. So ωB97M-V missed our pass mark (tenfold, with differences under 50% off and 85% right in sign). No transition metal's rate was checked, nor the slowing at low pressure. These rates aren't in the simulation.", "Ir(acac)3": {"fastest_at_400_°C": "Ir(acac)3 → Ir(acac)2 + acac", "log10 of a ceiling on the calculated channels' forward rate per second at 200, 300 and 400 °C": {"ωB97M-V": [-12.3, -6.2, -2.0], "PBE0-D3(BJ)": [-11.5, -5.6, -1.4], "r²SCAN-D4": [-12.6, -6.5, -2.2], "ωB97M(2)": [-14.3, -7.9, -3.4]}}, "SiCl4": {"fastest_at_400_°C": "SiCl4 → SiCl3 + Cl", "log10 of a ceiling on the calculated channels' forward rate per second at 200, 300 and 400 °C": {"ωB97M-V": [-33.7, -25.2, -19.3], "PBE0-D3(BJ)": [-31.8, -23.6, -18.0], "r²SCAN-D4": [-31.6, -23.5, -17.9], "ωB97M(2)": [-33.3, -24.9, -19.1], "CCSD(T)": [-32.7, -24.4, -18.6]}}, "H2": {"fastest_at_400_°C": "H2 → 2 H", "log10 of a ceiling on the calculated channels' forward rate per second at 200, 300 and 400 °C": {"ωB97M-V": [-39.8, -31.6, -25.8], "PBE0-D3(BJ)": [-38.0, -30.1, -24.5], "r²SCAN-D4": [-39.4, -31.3, -25.6], "ωB97M(2)": [-39.8, -31.6, -25.8], "CCSD(T)": [-40.2, -31.9, -26.1]}}}}, "simulated_growth": {"about": "Simulated every 25 °C. Growth is the metal's atoms a nm² in the last cycle, and counts from 0.15. It's unlimited, as in chemical vapour deposition, if it's over 30 or if a dose of the precursor by itself still deposits over a quarter as much after 200 to 1,900 s of it, on the shared steps, which lack any traps or routes that this cycle's add. That deposit may then still be changing, by tenfold or more. What one reactant deposits otherwise is named at about that share, and etching is a net loss of the metal. Such rates assume an endless supply of gas. Self-limited growth needn't be saturated, since the cycle may clear the residues that stop a reactant by itself. A window is where growth is self-limited, the metal's share of the deposit is within 9 at.% of the film's, the precursor doesn't go on depositing with its residues, and no foreign solid is named. One is named only if it's favoured at the end of every dose (in unlimited growth, of the precursor's), among the elements and the incomplete set of compounds, nearly all binary, that were calculated. The face also has to hold over one atom a nm² of each of its foreign elements, even if only in whole ligands, so a solid may be favoured within a window too. Of several, the one that gains most for each of its atoms is named, though another may be more stable. Wherever growth passed those tests as self-limited, up to five cycles were also run with the precursor's dose 100 times as long, and likewise with that of any co-reactant with Al or Zn. The precursor's part of a deposit is its metal, and that co-reactant's is all the rest. Unless that part was then under 4.5 atoms a nm², or under 7.5 times the usual growth, whole runs followed with the dose 10 and 100 times as long, and one that swings gives its mean. A rise from one length to the next is steep if each usual dose's length adds over 0.15 atoms a nm², and over a quarter of the usual growth. Growth doesn't count as self-limited where that part passes 45 atoms a nm² (80 for the precursor on a metal, with a co-reactant of Si or B, or with one of Al or Zn where the precursor alone deposits under 0.15) with or after a steep rise, even if it then levels off. Where the hundredfold dose gave under 45, but over 13.5 and over 22.5 times the usual growth, a dose 1,000 times as long was run too, which counts only if its own rise is steep. All those runs start from the clean face, which a longer dose can poison sooner, so a rise can be missed. The amounts are given up to 400 °C, and not for the further runs. All four functionals put every checked deposition from a halide, a carbonyl or RuO4 too far uphill, by about half of its enthalpy's mean size, so a lack of growth, or etching, may be false even where they agree.", "doubt": "Any metal from the precursor by itself grows at this compound face's rates, though it would soon cover the face, so such growth may be false. The precursor's carbon has no sink in the model's main runs, so any that stays shuts the face, and limits the growth by assumption. A lack of deposition by the precursor alone, or a window's upper end, is therefore no sign that it's stable. In the other limit, if its carbon can also become graphite with no barrier, which may be too easy, the precursor alone first goes on depositing at 250 °C in rev-vdW-DF2. Only bare C atoms and chains become graphite, so any other fragments can jam the face, and delay that by over 100 K.", "rev-vdW-DF2": {"outcomes": {"50 to 200 °C": "no growth of IrSi, with solid SiO2 favoured", "225 to 375 °C": "unlimited growth, off the film's composition, with solid C favoured", "400 to 425 °C": "unlimited growth, off the film's composition, with solid SiO2 favoured", "450 to 650 °C": "unlimited growth, off the film's composition"}, "°C": [100, 150, 200, 250, 300, 350, 400], "Ir in a cycle": [0, 0.0089, 0.059, 0.81, 4.0, 18, 60], "Si in a cycle": [0, 0, 0.0057, 0.049, 0.31, 0.72, 0.83], "Ir from the precursor alone, with no sink for its carbon": [0, 0, 0.0079, 0.45, 3.4, 15, 60], "Ir from the precursor alone, if its residues can form solids, and its carbon graphite, with no barrier": [0, 0, 0.0079, 0.45, 3.4, 15, 60], "C left in broken ligands by its first dose": [1.5, 9.4, 8.7, 3.3, 0.072, 0, 0], "at_200_°C_where_the_cycles_give_no_growth": {"left_on_each_nm2": {"OH*": 4.4, "H*": 3.1, "Cl*": 2.8, "CH3CO*": 0.23}, "most_limiting_step": "H2O* → H2O(g), in the dose and purge of H2. Its barrier on the bare face is 0.73 eV. Made ten times faster both ways, it raises the growth a few cycles later from 0.059 to 0.26, the most of 26 tried that pile up no residue. Over the last 20 of 200 more cycles the mean growth is 0.27 with that haste, and 0.059 without."}}, "r²SCAN+rVV10": {"outcomes": {"50 to 275 °C": "no growth of IrSi, with solid SiO2 favoured", "300 to 650 °C": "unlimited growth, off the film's composition, with solid C favoured"}, "°C": [100, 150, 200, 250, 300, 350, 400], "Ir in a cycle": [0, 0, 0.017, 0.033, 0.25, 1.2, 5.5], "Si in a cycle": [0, 0, 0, 0.011, 0.078, 0.34, 0.74], "Ir from the precursor alone, with no sink for its carbon": [0, 0, 0, 0, 0.099, 0.73, 4.5], "Ir from the precursor alone, if its residues can form solids, and its carbon graphite, with no barrier": [0, 0, 0, 0, 0.098, 0.7, 4.3], "C left in broken ligands by its first dose": [8.0, 12, 12, 9.3, 6.0, 2.5, 0.87], "at_275_°C_where_the_cycles_give_no_growth": {"left_on_each_nm2": {"H*": 5.2, "OH*": 4.8, "Cl*": 2.9}, "most_limiting_step": "H2O* → H2O(g), in the dose and purge of H2. Its barrier on the bare face is 0.92 eV. Made ten times faster both ways, it raises the growth a few cycles later from 0.068 to 0.39, the most of 30 tried that pile up no residue. Over the last 20 of 200 more cycles the mean growth is 0.39 with that haste, and 0.068 without."}}, "optB88-vdW": {"outcomes": {"50 °C": "no growth of IrSi", "75 to 225 °C": "no growth of IrSi, with solid SiO2 favoured", "250 to 275 °C": "self-limited growth, off the film's composition, with solid SiO2 favoured", "300 to 350 °C": "self-limited growth, off the film's composition", "375 to 525 °C": "unlimited growth, off the film's composition, with solid SiO2 favoured", "550 to 650 °C": "unlimited growth, off the film's composition"}, "°C": [100, 150, 200, 250, 300, 350, 400], "Ir in a cycle": [0, 0, 0.014, 0.43, 1.8, 3.0, 6.6], "Si in a cycle": [0, 0, 0, 0.041, 0.24, 0.79, 1.0], "Ir from the precursor alone, with no sink for its carbon": [0, 0, 0, 0, 0.026, 0.52, 4.7], "Ir from the precursor alone, if its residues can form solids, and its carbon graphite, with no barrier": [0, 0, 0, 0, 0.026, 0.52, 4.7], "atoms a nm² in a cycle with longer doses of Ir(acac)3": {"350 °C": {"times as long": [1, 10, 100], "Ir": [3.0, 5.7, 33], "Si": [0.79, 0.8, 0.84]}}, "C left in broken ligands by its first dose": [0.054, 2.4, 10, 6.3, 0, 0, 0], "at_225_°C_where_the_cycles_give_no_growth": {"left_on_each_nm2": {"OH*": 4.1, "Cl*": 3.7, "CH3*": 0.41, "H*": 0.17}, "most_limiting_step": "H2O* → H2O(g), in the dose and purge of H2. Its barrier on the bare face is 0.68 eV. Made ten times faster both ways, it raises the growth a few cycles later from 0.1 to 0.36, the most of 34 tried that pile up no residue. Over the last 20 of 200 more cycles the mean growth is 0.36 with that haste, and 0.1 without."}}, "RPBE": {"outcomes": {"50 to 650 °C": "no growth of IrSi"}, "°C": [100, 150, 200, 250, 300, 350, 400], "Ir in a cycle": [0, 0, 0, 0, 0, 0, 0], "Si in a cycle": [0, 0, 0, 0, 0, 0, 0], "Ir from the precursor alone, with no sink for its carbon": [0, 0, 0, 0, 0, 0, 0], "Ir from the precursor alone, if its residues can form solids, and its carbon graphite, with no barrier": [0, 0, 0, 0, 0, 0, 0], "C left in broken ligands by its first dose": [0, 0, 0, 0, 0, 0, 0], "at_400_°C_where_the_cycles_give_no_growth": {"left_on_each_nm2": {}}}, "rev-vdW-DF2, if every adsorbate crowds every other": {"50 to 75 °C": "no growth of IrSi", "100 °C": "no growth of IrSi, with solid SiO2 favoured", "125 °C": "no growth of IrSi", "150 to 175 °C": "no growth of IrSi, with solid SiO2 favoured", "200 °C": "self-limited growth, off the film's composition, with solid SiO2 favoured", "225 °C": "self-limited growth, off the film's composition", "250 to 325 °C": "unlimited growth, off the film's composition, with solid C favoured", "350 °C": "unlimited growth, off the film's composition, with solid SiO2 favoured", "375 °C": "unlimited growth, off the film's composition, with solid C favoured", "400 to 425 °C": "unlimited growth, off the film's composition, with solid SiO2 favoured", "450 to 650 °C": "unlimited growth, off the film's composition"}, "rev-vdW-DF2, if a metal atom can join or leave the film with one halogen, as at a kink": {"50 to 200 °C": "no growth of IrSi, with solid SiO2 favoured", "225 to 375 °C": "unlimited growth, off the film's composition, with solid C favoured", "400 to 425 °C": "unlimited growth, off the film's composition, with solid SiO2 favoured", "450 to 650 °C": "unlimited growth, off the film's composition"}}, "one_simulated_cycle": {"about": "Cycle 100 of rev-vdW-DF2's simulation at 225 °C, on each nm². Only the largest amounts are given.", "doses": [{"dose": "Ir(acac)3", "gases_given_off_less_taken_up": {"CH3CHCH2(g)": 0.39, "CH2CO(g)": 0.35, "Ir(acac)3(g)": -0.2, "H2(g)": 0.077, "C2H4(g)": 0.026, "H2O(g)": 0.013, "CO2(g)": 0.0072}, "left_after_its_purge": {"OH*": 4.2, "Cl*": 2.6, "CH3C(O)CHC(CH2)O*": 0.19, "CH2CO*": 0.11, "H*": 0.072, "CH3*": 0.051}, "change_in_solids": {"Ir(s)": 0.2}}, {"dose": "SiCl4", "gases_given_off_less_taken_up": {"CH2CO(g)": 0.11, "C2H4(g)": 0.11, "CO2(g)": 0.086, "CH3CHCH2(g)": 0.02, "SiCl4(g)": -0.018}, "left_after_its_purge": {"OH*": 4.2, "Cl*": 2.7, "CH3C(O)CHC(CH2)O*": 0.083, "CH2CO*": 0.074}, "change_in_solids": {"Ir(s)": -0.053}}, {"dose": "H2", "gases_given_off_less_taken_up": {"H2(g)": -0.91, "H2O(g)": 0.45, "CH3CHCH2(g)": 0.094, "CH3CHO(g)": 0.073, "HCl(g)": 0.07, "C2H4(g)": 0.022, "CH2CO(g)": 0.0086}, "left_after_its_purge": {"OH*": 3.8, "Cl*": 2.6, "H*": 0.83}, "change_in_solids": {}}]}, "simulated_window_up_to_400_°C": {"rev-vdW-DF2": "none", "r²SCAN+rVV10": "none", "optB88-vdW": "none", "RPBE": "none", "agreement": "No functional has one.", "rev-vdW-DF2, if every adsorbate crowds every other": "none", "rev-vdW-DF2, if a metal atom can join or leave the film with one halogen, as at a kink": "none", "self-limited growth, without the window's other conditions": {"rev-vdW-DF2": "none", "r²SCAN+rVV10": "none", "optB88-vdW": "250 to 350 °C", "RPBE": "none"}}}